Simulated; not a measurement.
{"formula": "WS2", "space_group": "R3m", "property": "large polarons", "method": {"name": "r²SCAN+rVV10, by Fröhlich's model and Feynman's solution of it, from the band masses, the Born charges and the vibrations at Γ, with the response to a field in r²SCAN", "program": "dft", "known_error": "In our tests on six simple semiconductors and halides, the electrons' coupling lay within 20% of the value that follows from measurements in five (listed by Devreese, arXiv:cond-mat/0004497) and was half of it in CuCl (whose measured phonon we took from memory), and holes, edges of d or f bands and compounds of Pb, Bi or Po weren't tested."}, "notes": ["Spin–orbit coupling is left out. Where the edge is made of the p, d or f levels of W, it can change a mass severalfold, and the other values change with the mass.", "Masses are in electron masses, at the polar phonons' energy from each band edge, and α is the Fröhlich coupling. The model leaves out short-range forces, which can trap a carrier whatever its α.", "Here k is in the reciprocal vectors of the cell that is given.", "The remaining notes are on the crystal's structure and ground state.", "The gap in r²SCAN+rVV10 is typically 20 to 30% too narrow, by our tests.", "With spin–orbit coupling a gap in r²SCAN+rVV10 is usually too narrow, so it needn't be nearer the real one than the gap without."], "caution": "Some of these results are doubtful; see the notes after them.", "structure": {"cell": {"a": 3.172, "c": 18.713}, "sites": [["W", "3a", 0, 0, 0], ["S", "3a", 0, 0, 0.2499], ["S", "3a", 0, 0, 0.4168]], "relaxed_in": "r²SCAN+rVV10", "starting_structure": "a measured one from the Crystallography Open Database"}, "values": {"electron_frohlich_coupling": 0.002, "electron_polaron_binding_meV": 0.11, "electron_polaron_mass_m_e": 0.58, "hole_frohlich_coupling": 0.003, "hole_polaron_binding_meV": 0.12, "hole_polaron_mass_m_e": 0.66, "mean_longitudinal_polar_phonon_meV": 47}, "ground_state": {"method": "r²SCAN+rVV10", "program": "dft", "energy_above_hull_meV_per_atom": 0, "magnetic_order": "none"}, "notes_on_the_results": {"notes": ["ε∞ is 10.71 and ε₀ is 10.7, and 1/ε∞ − 1/ε₀, as a mean over directions, is 0.000183. The longitudinal polar modes that screen most lie between 44 and 54 meV.", "Electrons, at a point near k = (0.17, 0.17, 0): the conductivity mass is 0.58, and α uses ⟨√m⟩² = 0.58. Summed over the polar modes, α is 0.00, and with a mean phonon of 47 meV the length √(ħ/2mω) is 11.8 Å. The polaron is bound by 0.11 meV, and its mass is 0.58. Another valley, 0.09 eV further from the gap, is left out.", "Holes, at the zone-boundary point k = (0, 0, 1.5): the conductivity mass is 0.66, and α uses ⟨√m⟩² = 0.66. Summed over the polar modes, α is 0.00, and with a mean phonon of 47 meV the length √(ħ/2mω) is 11.0 Å. The polaron is bound by 0.12 meV, and its mass is 0.66.", "With so narrow a calculated gap, ε∞ and a light band's mass can be far off, and the polarons' values with them."]}, "run_times": {"this_property": ["r²SCAN+rVV10 finite-difference Γ-point phonons with their ground state (3 atoms, 338 k-points): 88 s on 4 vCPUs (AMD EPYC).", "r²SCAN DFPT permittivity and Born charges with their ground state (3 atoms, 338 k-points, 2,704-point k-mesh for the field's response in a reduced basis): 98 s on 16 vCPUs (AMD EPYC).", "r²SCAN+rVV10 single point with band energies, 6 runs (3 atoms, 196 k-points): from 4 s (bands at 1 k-point) to 7 s (bands at 197 k-points) on 4 vCPUs, summing to 31 s.", "Together these used 34 vCPU-minutes."]}}